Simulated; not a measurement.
{"formula": "SrY2Si3O10", "space_group": "P-1", "property": "point defect", "of": {"defect": "Sr on Y's site", "site": ["Y", "2i", 0.3609, 0.7458, 0.9927]}, "method": {"name": "HSE06 supercell at one k-point, with the atoms held where r²SCAN left them after a search in PBEsol, and corrected for its size", "program": "VASP 6.6.1, with our DFT code for the band gap and the permittivities, and pydefect 0.10.1 for the correction", "known_error": "This sort of defect wasn't checked systematically, but donors' levels deeper than 0.1 eV were 0.3 eV from measured ones on average, and anion vacancies' 0.5 eV; it binds localised holes less deeply than our study in r²SCAN, by up to 2 eV in the widest gaps."}, "notes": ["Charges from +1 to −1 were calculated, in a supercell of 64 atoms whose images lie 9.5 Å apart. There, at one mean-value k-point, away from Γ, VASP relaxed eleven defect structures with PBEsol, and then, with r²SCAN, the best at each charge that the defect held. A relaxation stops, often at its first step in the second functional, once it is predicted to gain under 4 meV more in the first or 8 meV in the second, and that gain is counted. One that runs out of steps may have up to 50 meV left. The size correction (after Kumagai and Oba) uses a static permittivity of 8.7 to 11.2 by axis. Of two sites it is on the one that is lowest at a charge of −1, by 0.36 eV in PBEsol. Its other charges were started only there, and on another site its levels may differ.", "This Sr has no valence electron left to give once the defect's charge is −1, so at +1 the further holes are on the host's atoms. Only the nearest neighbours are listed, so longer bonds may be left out.", "The remaining notes are on the crystal's structure and ground state.", "The gap in r²SCAN is typically 20 to 30% too narrow, by our tests."], "caution": "Some of these results are doubtful; see the notes after them.", "structure": {"cell": {"a": 6.763, "b": 6.901, "c": 9.281, "alpha": 72.31, "beta": 86.39, "gamma": 88.05}, "sites": [["Sr", "2i", 0.0977, 0.4057, 0.3179], ["Y", "2i", 0.3406, 0.237, 0.6903], ["Y", "2i", 0.3609, 0.7458, 0.9927], ["Si", "2i", 0.1651, 0.8583, 0.3319], ["Si", "2i", 0.1726, 0.2272, 0.0412], ["Si", "2i", 0.3791, 0.755, 0.6273], ["O", "2i", 0.0303, 0.2781, 0.618], ["O", "2i", 0.0329, 0.7088, 0.0371], ["O", "2i", 0.1153, 0.0855, 0.2195], ["O", "2i", 0.2397, 0.8859, 0.4883], ["O", "2i", 0.2698, 0.5445, 0.7169], ["O", "2i", 0.3184, 0.3994, 0.0656], ["O", "2i", 0.3226, 0.1029, 0.9546], ["O", "2i", 0.3308, 0.7427, 0.2506], ["O", "2i", 0.3862, 0.8945, 0.7404], ["O", "2i", 0.4116, 0.2929, 0.4482]], "relaxed_in": "r²SCAN", "starting_structure": "a measured one from the Crystallography Open Database"}, "values": {"host_band_gap_eV": 6.82, "stable_charges": [1, 0, -1], "further_charges_may_be_stable": true, "transition_levels": [{"charges": "+1/0", "above_valence_band_eV": 0.68, "below_conduction_band_eV": 6.13}, {"charges": "0/-1", "above_valence_band_eV": 0.75, "below_conduction_band_eV": 6.06}]}, "ground_state": {"method": "r²SCAN", "program": "our DFT code", "energy_above_hull_meV_per_atom": 0, "magnetic_order": "none"}, "notes_on_the_results": {"notes": ["VASP then ran HSE06 on three of the defect's structures and on the perfect cell, with the atoms held. Those are the states that were stable in r²SCAN or might become so, and the hybrid hasn't tested any other charge. The valence-band top is the perfect cell's highest level, moved by r²SCAN's step from its k-point to the true top, and the gap of 6.8 eV is HSE06's by our DFT code.", "As the Fermi level rises through the gap, the defect's charge goes from +1 to 0, then −1. (+1/0) lies 0.68 eV above the valence-band top and 6.13 eV below the conduction-band bottom. (0/−1) lies 0.75 eV above the valence-band top and 6.06 eV below the conduction-band bottom.", "Counting from the valence-band top, the study from r²SCAN's energies, in the same gap, has (0/−1) at 1.55 eV. That study's energy at a charge of 0 isn't plain r²SCAN's, whose self-interaction tends to spread a carrier. The trapped hole's energy is taken from its orbital, as calculated in the same structure without that carrier.", "At a charge of −1, it has 7 O at 2.41 to 2.72 Å, where Y had 7 O at 2.24 to 2.55 Å. At a charge of 0, with one unpaired electron and 65% of the atoms' spin on one O, it has 7 O at 2.38 to 2.87 Å, where Y had 7 O at 2.24 to 2.55 Å. At a charge of +1, it has 7 O at 2.38 to 2.60 Å, where Y had 7 O at 2.24 to 2.55 Å, and one O atom has moved 1.1 Å off its site, and two O have formed a bond of 1.54 Å.", "At a charge of +1, HSE06 leaves a force of 1.5 eV/Å, net of any in the perfect cell, on an atom, so that state might gain up to some tenths of an eV by relaxing. With self-interaction taken out, the study in r²SCAN traps a hole 1.55 eV from the valence-band top, at a charge of 0. Methods can differ by half an eV or more on such a carrier, even on one structure.", "No starting structure put a second hole into the first one's distortion, so a state with two may lie lower than any here, which would deepen its level or add one.", "The charge 0 is stable by only 0.03 eV, which is within this method's error, so it may not be stable at all. In the study in r²SCAN, the last hole at a charge of +1 is bound hardly more deeply, if at all, than one that traps itself in the perfect crystal, which gains 1.02 eV with its self-interaction avoided. So it may belong or pass to the host, and that charge may not be stable. HSE06 often makes so wide a gap too narrow, by a few tenths of an eV or, in the widest, by over 2 eV, so levels may lie further from one edge or both than is given, and one just inside the true gap may be missed."]}, "run_times": {"this_property": ["Our DFT code, r²SCAN single point (32 atoms, 24 k-points): 6 s on 16 vCPUs (AMD EPYC).", "Our DFT code, HSE06 single point with band energies (32 atoms, 18 k-points, bands at 1 k-point): 2.8 min on 16 vCPUs (AMD EPYC).", "Our DFT code, r²SCAN single point with band energies (32 atoms, 54 k-points, bands at 4 k-points): 13 s on 16 vCPUs (Intel Xeon).", "Our DFT code, r²SCAN DFPT Γ-point phonons, permittivity and Born charges with their ground state (32 atoms, 24 k-points, further k-points of its own for the field's response): 86 s on 16 vCPUs (AMD EPYC).", "pydefect, finite-size charge corrections, 21 runs: 2 to 4 s each on 4 vCPUs, summing to 51 s.", "Its runs, timed or not, include those on the perfect crystal, and the semilocal search for the defect's structures."]}}